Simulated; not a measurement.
{"formula": "AgCdAlTe3", "space_group": "Cm", "property": "relaxed structure and formation energy", "method": {"name": "r²SCAN+rVV10", "program": "dft", "known_error": "On compounds with a large volume per atom in our tests, it missed measured formation enthalpies by 0.06 eV per atom and volumes by 1.7% on average. Its competing phases and elements may have used any of our builds. Put on one zero, their energies agreed within 0.13 meV per atom in nine of ten, but about one magnetic run in fifty ended in another state."}, "notes": ["A learned potential took the relaxation's first steps, and DFT finished it. No distortion of lower symmetry was looked for, except any that an order of spins or orbitals brings, so the crystal may be unstable against one.", "The values with spin–orbit coupling rest on a further run, with no atom moved. All the others leave it out.", "The hull is built from a list of measured and predicted phases of these elements, in the same method. Most of those were relaxed by a learned potential and then loosely by DFT, which in a few left the potential's cell as it was.", "In our tests the cohesive energies of 22 transition metals missed by 0.4 eV per atom on average, and a compound carries its elements' errors in proportion.", "A label such as Te1 counts that element's sites, in the structure's order.", "The formation energy is relative to fcc Ag, hcp Cd, fcc Al and trigonal Te.", "Our list of phases has no other structure of this formula, so none was compared.", "r²SCAN+rVV10 puts Cu's and Ag's filled d levels too high, so such a compound's gap is typically 0.6 to 1.1 eV too narrow, and can close."], "values": {"formation_energy_eV_per_atom": -0.418, "energy_above_hull_meV_per_atom": 20, "cohesive_energy_eV_per_atom": 3.04, "band_gap_eV": 0.92, "gap_is_direct": false, "least_direct_gap_eV": 0.94, "density_g_per_cm3": 5.5, "volume_Å3_per_atom": 31.71, "magnetic_order": "none", "formation_energy_with_spin_orbit_eV_per_atom": -0.409, "band_gap_with_spin_orbit_eV": 0.85, "least_direct_gap_with_spin_orbit_eV": 0.85, "dimensions_of_bonding": 3, "is_polar": true, "nearest_neighbours_Å": {"Al–Te": 2.57, "Ag–Te": 2.75, "Cd–Te": 2.79}, "neighbours": {"Ag": "4 Te (2 at 2.75 and 2 at 2.79 Å) [AgTe₄ tetrahedron]", "Cd": "4 Te (1 at 2.79, 2 at 2.81 and 1 at 2.86 Å) [CdTe₄ tetrahedron, angles 104 to 111°]", "Al": "4 Te (1 at 2.57, 1 at 2.61 and 2 at 2.70 Å) [AlTe₄ tetrahedron]", "Te1": "2 Al at 2.70 Å, 1 Ag at 2.79 Å and 1 Cd at 2.86 Å", "Te2": "1 Al at 2.57 Å, 2 Ag at 2.75 Å and 1 Cd at 2.79 Å", "Te3": "1 Al at 2.61 Å, 1 Ag at 2.79 Å and 2 Cd at 2.81 Å"}, "lowest_mixture_of_other_formulas": [{"formula": "AgAlTe2", "space_group": "I-42d", "share_of_atoms": 0.667, "formation_energy_eV_per_atom": -0.398, "structure_is_from": "the Materials Project"}, {"formula": "CdTe", "space_group": "F-43m", "share_of_atoms": 0.333, "formation_energy_eV_per_atom": -0.517, "structure_is_from": "the Materials Project"}], "energy_above_that_mixture_meV_per_atom": 20}, "structure": {"cell": {"a": 14.828, "b": 4.427, "c": 6.434, "beta": 115.74}, "sites": [["Ag", "2a", 0, 0, 0], ["Cd", "2a", 0.3283, 0, 0.3257], ["Al", "2a", 0.6595, 0, 0.6421], ["Te", "2a", 0.1602, 0, 0.8833], ["Te", "2a", 0.5014, 0, 0.2558], ["Te", "2a", 0.8242, 0, 0.5899]], "relaxed_in": "r²SCAN+rVV10", "before_relaxation": {"source": "a calculated one, made by putting other elements into a structure from the Materials Project or the Crystallography Open Database and relaxing it with the learned potential PET-OMat", "space_group": "Cm", "cell": {"a": 15.038, "b": 4.524, "c": 6.458, "beta": 115.37}, "sites": [["Ag", "2a", 0, 0, 0], ["Cd", "2a", 0.3292, 0, 0.3231], ["Al", "2a", 0.6602, 0, 0.6395], ["Te", "2a", 0.1604, 0, 0.8798], ["Te", "2a", 0.5027, 0, 0.2524], ["Te", "2a", 0.8245, 0, 0.587]]}}, "notes_on_the_results": {"notes": ["Through its 4 Te, Ag shares corners with 2 Ag (Ag–Te–Ag 107°), 5 Cd and 5 Al. Through its 4 Te, Cd shares corners with 5 Ag, 2 Cd (Cd–Te–Cd 104°) and 5 Al. Through its 4 Te, Al shares corners with 5 Ag, 5 Cd and 2 Al (Al–Te–Al 110°).", "No moments survive from a start with parallel spins.", "The band gap is indirect, from the zone-boundary point k = (1, 0, 0) to Γ. The least direct gap lies at Γ. Here k is in the reciprocal axes of the conventional cell."]}, "run_times": {"relaxation_and_ground_state": ["The learned potential PET-MAD, first guess at the structure, which DFT may not use (6 atoms): 9 s on 4 vCPUs (Intel Xeon).", "r²SCAN+rVV10 single point, 2 runs (6 atoms): 8 s (64 k-points) and 9 s (48 k-points, spin-polarised) on 4 vCPUs (Intel Xeon).", "r²SCAN+rVV10 single point (6 atoms, 192 k-points): 5 s on 16 vCPUs (AMD EPYC).", "r²SCAN+rVV10 relaxation (6 atoms, 120 k-points, 5 steps): 7 s on 16 vCPUs (AMD EPYC).", "r²SCAN+rVV10 single point with band energies (6 atoms, 135 k-points, bands at 164 k-points): 26 s on 16 vCPUs (Intel Xeon).", "r²SCAN+rVV10 single point with band energies (6 atoms, 135 k-points, bands at 21 k-points): 23 s on 4 vCPUs (Intel Xeon Platinum 8124M).", "r²SCAN+rVV10+SOC single point with band energies (6 atoms, 64 k-points, bands at 11 k-points): 28 s on 4 vCPUs (Intel Xeon 6975P-C).", "Together these used 15 vCPU-minutes."]}}